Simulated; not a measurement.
{"material": "amorphous Y₄₇Hf₂₇Zr₂₆ oxide", "family": "amorphous high-κ oxides", "design": {"base": "Y", "second": "Zr", "second_percent": 26, "third": "Hf", "third_percent": 27, "fourth": null, "fourth_percent": 0, "nitrogen": 0}, "nominal_atomic_percent": {"Hf": 9.76, "O": 63.83, "Y": 17.0, "Zr": 9.4}, "method": "One cell of this glass, which learned potentials quenched from the melt and DFT then relaxed. One cell's values scatter about the glass's. Springs kept the hot anions from pairing. So fast a quench leaves more disorder than a real glass has, and the composition may really crystallise or unmix. VASP then calculated the cells in r²SCAN+rVV10 at one k-point, without spin. A cell counts as relaxed if no force is over 0.15 eV/Å. A learned potential proposes how the ions follow a strain or a field, and directions in which it slides are pinned. That can leave one cell's modulus a fifth too high. The moduli are Voigt's averages, an upper bound. Neighbours are counted within 1.32 times the cation's usual distance to its three nearest anions, and their means are over the cations. The mean bond length averages each kind of bond's median. The formation energy is from the elements' crystals and molecules, whose runs had their own cutoff and k-meshes, with no correction. The electrons' responses are plain r²SCAN's. The spectrum is of independent electrons on a finer mesh, with the empty bands raised by HSE06's shift. Tauc's line is fitted where α is 30,000 to 200,000 per cm, and no gap is given where it ends well below the cells' lowest transitions. The index is at 633 nm, from ε∞ in a finite field, with that spectrum's dispersion.", "check_against_measurements": {"summary": "Against measurements on dense films and bulk glasses of oxides and oxynitrides, this method's mean error, and its root-mean-square error in a change, were: density 1% low and 5% (45 cases); Young's modulus 18% low and 21% (29 cases); index 1% high and 3% (34 cases); dielectric constant κ 3% low and 37% (76 cases); Tauc gap 13% low and 23% (31 cases, and 1 with no value). Over amorphous materials of all sorts, they were 1% high and 2% for 50 bond lengths, and 1% high and 13% for 53 coordination numbers. No formation energy or thermal conductivity was compared.", "properties": {"density": {"bar": "met", "least_change_taken_as_resolved": "12%"}, "Young's modulus": {"bar": "missed, with an error in a change of 21% (23% among films), against a bar of 11% and 64% for predicting no change", "least_change_taken_as_resolved": "26%"}, "refractive index": {"bar": "missed, with an error in a change of 4.1% among films, against a bar of 3.5% and 19% for predicting no change", "least_change_taken_as_resolved": "7%"}, "dielectric constant κ": {"bar": "missed, with an error in a change of 37% (45% among films), against a bar of 15% and 90% for predicting no change", "least_change_taken_as_resolved": "57%"}, "Tauc gap": {"bar": "missed, with an error in a change of 23%, against a bar of 9% and 39% for predicting no change", "least_change_taken_as_resolved": "26%"}, "mean bond length": {"bar": "missed, with an error in a change of 2.7% among films, against a bar of 2% and 22% for predicting no change", "least_change_taken_as_resolved": "4%"}, "mean coordination number": {"bar": "missed, with an error in a change of 13% (15% among films), against a bar of 10% and 69% for predicting no change", "least_change_taken_as_resolved": "17%"}}}, "atoms_in_the_cell": {"Hf": 10, "O": 64, "Y": 16, "Zr": 10}, "density_g_per_cm3": 6.291, "youngs_modulus_gpa": 126.454, "mean_coordination": 6.25, "mean_bond_length_angstrom": 2.192, "formation_energy_ev_per_atom": -3.789, "bulk_modulus_gpa": 107.616, "shear_modulus_gpa": 48.481, "failures": [], "structure_from_the_learned_potential": {"cubic_cell_side_angstrom": 11.074, "positions_angstrom": {"Hf": [[6.572, 8.109, 5.635], [2.329, 3.458, 5.983], [4.069, 1.446, 0.916], [6.985, 9.638, 8.335], [1.86, 6.239, 10.894], [4.049, 9.453, 10.472], [1.508, 10.915, 1.85], [10.149, 0.504, 8.74], [8.825, 3.774, 6.977], [7.726, 4.594, 10.016]], "O": [[4.183, 3.36, 1.57], [9.959, 7.637, 2.08], [8.59, 10.616, 7.644], [2.928, 10.815, 0.39], [7.148, 6.325, 4.818], [1.226, 6.287, 1.789], [10.762, 7.8, 7.486], [0.305, 10.623, 7.266], [10.077, 10.892, 4.73], [8.013, 8.922, 9.936], [9.0, 5.226, 2.966], [0.419, 1.599, 9.855], [6.545, 6.715, 2.248], [7.842, 8.093, 7.231], [6.223, 3.389, 3.976], [0.937, 4.347, 10.929], [3.19, 10.213, 8.758], [5.028, 6.903, 6.223], [5.709, 5.119, 9.183], [8.926, 2.667, 5.215], [1.413, 4.841, 4.655], [5.467, 8.331, 9.379], [7.74, 9.025, 1.651], [6.842, 4.008, 6.669], [8.473, 6.375, 10.861], [0.659, 2.418, 5.121], [5.289, 8.579, 3.979], [4.777, 8.489, 1.116], [8.826, 5.216, 8.452], [8.847, 0.582, 10.509], [2.033, 1.846, 1.57], [5.912, 0.311, 8.725], [6.826, 0.46, 3.876], [1.55, 10.066, 3.635], [5.302, 1.543, 6.229], [9.969, 4.973, 5.812], [2.814, 7.856, 9.977], [0.222, 3.844, 2.371], [0.895, 9.103, 1.211], [4.117, 4.435, 6.606], [3.661, 5.901, 1.014], [2.445, 7.557, 7.06], [6.424, 4.865, 0.518], [8.147, 8.749, 4.516], [10.675, 0.287, 1.6], [1.327, 4.391, 7.453], [3.106, 10.625, 5.821], [6.371, 2.018, 1.025], [8.972, 3.749, 0.304], [5.495, 10.864, 0.197], [2.92, 1.983, 7.428], [4.327, 5.362, 3.74], [3.099, 5.15, 9.603], [10.64, 9.736, 9.689], [2.788, 7.632, 3.536], [4.085, 2.567, 10.087], [9.643, 2.272, 7.898], [0.114, 6.939, 10.256], [11.056, 7.816, 4.753], [7.08, 2.791, 9.303], [3.334, 2.725, 4.335], [9.159, 2.326, 2.684], [5.515, 9.57, 6.737], [4.367, 0.565, 2.733]], "Y": [[10.714, 2.329, 0.767], [1.807, 3.158, 9.223], [3.463, 8.553, 5.369], [9.757, 9.6, 0.588], [10.259, 5.574, 1.051], [9.713, 9.191, 6.115], [1.067, 0.332, 5.38], [5.954, 10.082, 2.411], [6.733, 7.659, 0.163], [4.162, 6.634, 8.272], [7.419, 3.729, 2.133], [2.429, 4.142, 2.674], [9.37, 7.33, 9.039], [1.266, 8.945, 8.61], [0.672, 6.263, 6.278], [5.312, 3.094, 7.941]], "Zr": [[5.636, 5.017, 5.258], [6.954, 1.127, 10.434], [8.259, 7.233, 3.138], [10.444, 3.811, 4.179], [4.583, 4.434, 10.951], [5.109, 1.769, 4.26], [0.848, 7.996, 2.934], [8.705, 1.06, 4.115], [4.497, 6.989, 2.599], [4.181, 0.173, 7.343]]}}, "structure_relaxed_by_dft": {"cubic_cell_side_angstrom": 11.073, "positions_angstrom": {"Hf": [[6.571, 8.113, 5.632], [2.324, 3.474, 5.978], [4.057, 1.436, 0.901], [6.98, 9.637, 8.333], [1.865, 6.234, 10.894], [4.054, 9.455, 10.459], [1.503, 10.908, 1.845], [10.149, 0.5, 8.742], [8.826, 3.778, 6.974], [7.721, 4.593, 10.02]], "O": [[4.176, 3.349, 1.565], [9.965, 7.638, 2.073], [8.592, 10.616, 7.646], [2.92, 10.799, 0.383], [7.148, 6.327, 4.818], [1.229, 6.278, 1.784], [10.758, 7.802, 7.483], [0.314, 10.622, 7.272], [10.09, 10.907, 4.754], [8.008, 8.93, 9.941], [9.008, 5.226, 2.966], [0.426, 1.585, 9.861], [6.551, 6.717, 2.243], [7.84, 8.1, 7.229], [6.22, 3.392, 3.985], [0.937, 4.348, 10.926], [3.191, 10.214, 8.754], [5.024, 6.91, 6.219], [5.722, 5.132, 9.198], [8.926, 2.658, 5.227], [1.411, 4.849, 4.65], [5.471, 8.335, 9.366], [7.737, 9.021, 1.65], [6.839, 4.016, 6.673], [8.462, 6.371, 10.856], [0.66, 2.428, 5.125], [5.284, 8.583, 3.976], [4.774, 8.492, 1.11], [8.828, 5.214, 8.454], [8.855, 0.594, 10.502], [2.026, 1.836, 1.552], [5.911, 0.311, 8.728], [6.821, 0.465, 3.875], [1.545, 10.058, 3.635], [5.304, 1.559, 6.235], [9.964, 4.975, 5.811], [2.819, 7.851, 9.981], [0.226, 3.841, 2.362], [0.908, 9.093, 1.202], [4.109, 4.454, 6.627], [3.667, 5.904, 1.013], [2.44, 7.554, 7.064], [6.424, 4.837, 0.533], [8.144, 8.763, 4.513], [10.66, 0.274, 1.614], [1.312, 4.399, 7.452], [3.119, 10.624, 5.806], [6.381, 1.991, 1.056], [8.977, 3.748, 0.305], [5.476, 10.866, 0.191], [2.908, 1.992, 7.412], [4.336, 5.366, 3.736], [3.097, 5.134, 9.6], [10.63, 9.728, 9.683], [2.787, 7.622, 3.528], [4.108, 2.548, 10.085], [9.653, 2.282, 7.913], [0.111, 6.936, 10.256], [11.052, 7.822, 4.753], [7.08, 2.79, 9.304], [3.337, 2.737, 4.337], [9.179, 2.341, 2.697], [5.518, 9.578, 6.733], [4.36, 0.564, 2.728]], "Y": [[10.71, 2.32, 0.771], [1.794, 3.154, 9.215], [3.452, 8.544, 5.366], [9.754, 9.589, 0.587], [10.262, 5.565, 1.037], [9.713, 9.198, 6.122], [1.079, 0.343, 5.387], [5.957, 10.088, 2.406], [6.729, 7.657, 0.157], [4.163, 6.62, 8.268], [7.423, 3.729, 2.15], [2.42, 4.149, 2.672], [9.365, 7.327, 9.034], [1.267, 8.939, 8.613], [0.665, 6.264, 6.275], [5.314, 3.091, 7.945]], "Zr": [[5.634, 5.02, 5.268], [6.955, 1.128, 10.441], [8.264, 7.238, 3.141], [10.428, 3.812, 4.172], [4.581, 4.428, 10.954], [5.108, 1.765, 4.258], [0.85, 7.995, 2.929], [8.709, 1.051, 4.113], [4.502, 6.996, 2.598], [4.182, 0.177, 7.337]]}}, "run_times": ["melt and quench on the learned potential PET-MAD-S 1.6 (with VASP's single points, to correct its pressure), 6 runs (97 to 102 atoms): 7,887 to 11,535 s each on 4 vCPUs (AMD EPYC).", "r²SCAN+rVV10 relaxation in VASP, 6 runs (97 to 102 atoms): 309 to 1,495 s each on 16 vCPUs (AMD EPYC, Intel Xeon).", "r²SCAN response to a field in VASP, 4 runs (97 to 102 atoms): 1,194 to 2,996 s each on 16 vCPUs (AMD EPYC, Intel Xeon).", "r²SCAN+rVV10 force constants in VASP, 4 runs (97 to 102 atoms): 559 to 823 s each on 16 vCPUs (AMD EPYC).", "r²SCAN+rVV10 elastic constants in VASP, 6 runs (97 to 102 atoms): 879 to 1,865 s each on 16 vCPUs (AMD EPYC).", "HSE06 levels in VASP, 4 runs (97 to 102 atoms): 279 to 501 s each on 16 vCPUs (AMD EPYC).", "r²SCAN optical spectrum in VASP, 4 runs (97 to 102 atoms): 802 to 942 s each on 16 vCPUs (AMD EPYC, Intel Xeon)."]}